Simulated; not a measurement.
{"formula": "GeS2", "space_group": "Fdd2", "property": "relaxed structure and ground state", "method": {"name": "optB88-vdW", "program": "VASP 6.6.1", "in_general": "The crystal is relaxed with density functional theory in VASP, a plane-wave PAW code, using optB88-vdW, a nonlocal van der Waals functional, with spin. DFT starts from a learned potential's guess (PET-MAD or PET-OMat) where that lies near the starting structure, and from the starting structure too where the guess goes far. A few collinear magnetic orders are tried wherever a moment survives, and the relaxation keeps the starting symmetry unless such an order lowers it. All this is at 0 K, for perfectly ordered crystals, without zero-point energy, spin–orbit coupling or a Hubbard U. VASP gives the energies, forces and stresses, and our own optimiser moves the atoms and the cell, with the stress corrected for the finite cutoff."}, "structure": {"cell": {"a": 11.892, "b": 22.728, "c": 6.859}, "sites": [["Ge", "8a", 0, 0, 0], ["Ge", "16b", 0.1261, 0.1118, 0.2698], ["S", "16b", 0.0487, 0.4252, 0.3004], ["S", "16b", 0.0573, 0.3713, 0.8252], ["S", "16b", 0.0896, 0.2701, 0.4143]], "relaxed_in": "optB88-vdW", "starting_structure": "a calculated one from the Materials Project", "before_relaxation": {"space_group": "Fdd2", "cell": {"a": 11.668, "b": 22.674, "c": 7.262}, "sites": [["Ge", "8a", 0, 0, 0], ["Ge", "16b", 0.1211, 0.1128, 0.2565], ["S", "16b", 0.0483, 0.4265, 0.3112], ["S", "16b", 0.0655, 0.3714, 0.795], ["S", "16b", 0.0912, 0.2724, 0.4061]]}}, "values": {"volume_Å3_per_atom": 25.75, "density_g_per_cm3": 2.94, "formation_energy_eV_per_atom": -0.341, "band_gap_eV": 2.13, "least_direct_gap_eV": 2.23, "magnetic_order": "none"}, "notes_on_the_results": {"notes": ["Relaxed GeS₂: space group Fdd2, 18 atoms in the primitive cell, 25.75 Å³ per atom, 2.94 g/cm³", "Neighbours: Ge1 has 4 S at 2.26 Å [GeS₄ tetrahedron, angles 104 to 120°]. Ge2 has 4 S (1 at 2.24, 2 at 2.25 and 1 at 2.27 Å) [GeS₄ tetrahedron, angles 100 to 115°]. S1 has 2 Ge at 2.26 and 2.27 Å (100° apart). S2 has 2 Ge at 2.25 Å (102° apart). S3 has 2 Ge at 2.24 and 2.26 Å (101° apart). The shortest Ge–Ge distance is 3.47 Å.", "Formation energy: −0.341 eV per atom, from Ge (space group Fd-3m) and orthorhombic S₈ (space group Fddd).", "Magnetism: no moments survive from a start with parallel spins.", "Band gap (optB88-vdW): 2.13 eV, indirect, from a point near k = (1, 1, 0.2) to a point near k = (0.06, 0.45, 0.13). The least direct gap is 2.23 eV, at a point near k = (0, 0.3, 0.22). Here k is in the reciprocal axes of the conventional cell."]}, "run_times": {"this_calculation": ["The learned potential PET-MAD, first guess at the structure, which DFT may not use (18 atoms): 12 s on 4 vCPUs (AMD EPYC).", "VASP, optB88-vdW single point, 2 runs (18 atoms): 93 s (48 k-points) and 1.9 min (15 k-points, spin-polarised, light settings) on 32 vCPUs (AMD EPYC).", "The learned potential PET-OMat, finite-difference Hessian to precondition DFT's relaxation, 2 runs (18 atoms): 10 to 13 s each on 4 vCPUs (AMD EPYC).", "VASP, optB88-vdW relaxation, 2 runs (18 atoms, 15 k-points, 5 steps): 4.1 to 4.7 min each on 32 vCPUs (AMD EPYC).", "VASP, optB88-vdW single point with band energies (18 atoms, 20 k-points, bands at 70 k-points): 3.6 min on 32 vCPUs (AMD EPYC).", "Together these used 8.5 vCPU-hours."]}}